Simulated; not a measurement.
{"formula": "ScZr2N3", "space_group": "P-3m1", "property": "surface energy and work function", "of": {"face": "(0 0 0 1)", "termination": "half a plane of Sc, with N at 1.30 Å beneath it as cut"}, "method": {"name": "r²SCAN on a slab", "program": "dft", "known_error": "In our r²SCAN tests, work functions were 0.2 eV too low on average and up to 0.7 (37 faces of 16 crystals), and five elements' mean surface energies within 21% of measurement; compounds' are untested."}, "notes": ["The surface stress is rough: in our test on one face of a metal, it went from 0.8 to 1.9 N/m with the mesh and the thickness.", "The cut leaves half of one plane on each side, and a face that ends in a whole plane can have very different values.", "The cut breaks 33.4 Sc–N (2.27 Å), 33.4 Sc–Zr (3.22 Å) and 22.3 Sc–Sc (3.22 Å) bonds per nm², for the two new faces together.", "The slab is bare and stoichiometric. A learned potential (PET-OMat) chose its cut and starting positions, from which r²SCAN relaxed it. A reconstruction may have been missed, and no other thickness was tried."], "values": {"surface_energy_J_per_m2": 2.84, "work_function_eV": 3.51, "tensile_surface_stress_averaged_over_directions_N_per_m": -0.8, "outer_atoms_move_out_from_slab_middle_A": {"Sc": -0.24}}, "structure": {"cell": {"a": 3.22, "c": 7.901}, "sites": [["Sc", "1a", 0, 0, 0], ["Zr", "2d", "1/3", "2/3", 0.3326], ["N", "1b", 0, 0, 0.5], ["N", "2d", "1/3", "2/3", 0.8352]], "relaxed_in": "r²SCAN", "starting_structure": "a calculated one from the Open Quantum Materials Database", "slab": {"atoms": 24, "thickness_A": 15.8, "surface_cell": {"a": 3.22, "b": 5.58, "gamma": 90.0}}}, "ground_state": {"method": "r²SCAN", "program": "dft", "energy_above_hull_meV_per_atom": 12, "magnetic_order": "none"}, "notes_on_the_results": {"notes": ["Another cut of this face gives 3.03 J/m², as the mean of its two sides.", "The remaining notes are on the crystal's structure and ground state.", "Another structure of this formula, one from Alexandria in space group Immm, lies 10 meV per atom below the crystal."]}, "run_times": {"this_property": ["The learned potential PET-OMat, first guess at the structure, which DFT may not use (6 atoms): 9 s on 4 vCPUs (Intel Xeon).", "The learned potential PET-OMat, screening and relaxations of candidate slabs, 3 runs (at most 112 atoms): from 30 s (1 face) to 2.1 min (14 faces) on 16 vCPUs, summing to 3.3 min.", "r²SCAN relaxation in a fixed cell, 6 runs (cell with vacuum): from 10 s (12 atoms, 144 k-points, 6 steps) to 3.2 min (30 atoms, 60 k-points, 7 steps) on 16 vCPUs, summing to 6.4 min.", "r²SCAN single point, 7 runs: from 24 s (30 atoms, 102 k-points, cell with vacuum) to 2.1 min (30 atoms, 119 k-points, cell with vacuum) on 16 vCPUs, summing to 6.4 min.", "r²SCAN single point, 4 runs: from 18 s (6 atoms, 2,601 k-points) to 1.7 min (6 atoms, 2,975 k-points) on 4 vCPUs (Intel Xeon), summing to 4.2 min.", "Together these used 4.6 vCPU-hours.", "These runs were for 6 cuts of its faces together."]}}